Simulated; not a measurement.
{"formula": "CuMoF6", "space_group": "P-1", "property": "effective masses", "method": {"name": "r²SCAN+U without spin–orbit coupling or phonons, as the bare bands' conductivity masses, averaged over each edge's carriers at 300 K", "program": "The DFT code and BoltzTraP2 26.3.1"}, "notes": ["A carrier's mass is the harmonic mean over directions.", "The distance to the next band is the least at one k-point, among the states within 0.1 eV of the edge.", "A density-of-states mass is that of one band with both spins which would hold as many carriers.", "The moments are held in their order, which a real crystal may have lost at 300 K. Another order, even of nearly the same energy, can halve or double a heavy mass.", "These masses can depend strongly on the U, and with the same U two codes differed by a quarter in one of our tests. Real carriers in such a crystal may hop as small polarons, which are left out.", "Coordinates of k are in the reciprocal axes of the conventional cell.", "The remaining notes are on the crystal's structure and ground state.", "The gap in r²SCAN+U may be too narrow, but a U on Mo or W can also open a gap in a crystal that is really a metal.", "r²SCAN+U can choose the wrong magnetic order, or give one to a crystal that really has none."], "caution": "Some of these results are doubtful; see the notes after them.", "values": {"electron_mass_mₑ": 11, "electron_masses_by_direction_mₑ": {"at 43° from c": 6.4, "at 9° from the normal to the ac plane": 11, "at 45° from a": 46}, "electron_density_of_states_mass_mₑ": 9.1, "effective_density_of_conduction_states_at_300_K_per_cm3": 6.9e+20, "conduction_bottom_at": "near k = (0.24, 0.46, −0.25)", "distance_to_the_next_conduction_band_of_its_spin_eV": 0.67, "distance_to_the_conduction_bottom_of_the_other_spin_eV": 1.86, "hole_mass_mₑ": 7.0, "hole_masses_by_direction_mₑ": {"at 20° from the normal to the ac plane": 4.5, "at 30° from b": 8.8, "at 36° from c": 11}, "hole_density_of_states_mass_mₑ": 7.3, "effective_density_of_valence_states_at_300_K_per_cm3": 4.9e+20, "valence_top_at": "Γ", "distance_to_the_next_valence_band_of_its_spin_eV": 0.17, "distance_to_the_valence_top_of_the_other_spin_eV": 1.04}, "structure": {"cell": {"a": 4.938, "b": 5.077, "c": 5.443, "alpha": 62.46, "beta": 88.78, "gamma": 61.71}, "sites": [["Cu", "1a", 0, 0, 0], ["Mo", "1f", 0.5, 0, 0.5], ["F", "2i", 0.1234, 0.1226, 0.2601], ["F", "2i", 0.2404, 0.1438, 0.7559], ["F", "2i", 0.4114, 0.4668, 0.2615]], "relaxed_in": "r²SCAN+U (U = 2.7 eV on Mo)", "starting_structure": "a calculated one from the Materials Project"}, "ground_state": {"method": "r²SCAN+U", "program": "dft", "energy_above_hull_meV_per_atom": 0, "magnetic_order": "ferrimagnetic"}, "notes_on_the_results": {"notes": ["HSE06 puts the conduction bottom at zone-boundary point k = (0, 0.5, 0), so the electrons' masses may differ from these.", "HSE06 puts the valence top near k = (0.19, 0.02, −0.26), so the holes' masses may differ from these.", "The gap of these bands, 0.97 eV, is well under HSE06's, 2.18, but HSE06 can overstate the gaps of such compounds, so either may be the nearer."], "on_the_method": {"known_error": "We have no test on magnets or on bands as narrow as its electrons' and holes', whose masses depend strongly on the functional and the U, and whose real carriers often hop as small polarons."}}, "run_times": {"this_property": ["r²SCAN+U single point with band energies, 6 runs (8 atoms, 384 k-points, spin-polarised): from 18 s (bands at 1 k-point) to 33 s (bands at 306 k-points) on 16 vCPUs (AMD EPYC), summing to 2.6 min.", "BoltzTraP2, band interpolation and Boltzmann transport (8 atoms, 4 bands, 603 irreducible k-points): 19 s on 4 vCPUs (AMD EPYC).", "Together these used 43 vCPU-minutes."]}}